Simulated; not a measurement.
{"formula": "Y6OsI10", "space_group": "P-1", "property": "surface energy and band edges", "of": {"face": "(0 0 1)", "termination": "I, with I at 1.00 Å and I at 1.71 Å beneath it as cut"}, "method": {"name": "r²SCAN+rVV10 on a slab, with HSE06 for the band edges that are marked so", "program": "dft", "known_error": "In our tests on ten faces, ionisation energies were on average 0.4 eV off in HSE06 and 0.8 in r²SCAN, and up to 1.1 and 1.7 too low (MgO), and seven faces' affinities 0.3 and 0.4 eV off on average, and up to 0.9 and 1.2; the surface energy is untested."}, "notes": ["The cut breaks 2.9 Y–I (3.24 Å) bonds per nm², for the two new faces together.", "The slab is bare and stoichiometric. A learned potential (PET-OMat) chose its cut and starting positions, from which r²SCAN+rVV10 relaxed it, with its middle held. A reconstruction may have been missed.", "The values leave out spin–orbit coupling."], "caution": "The crystal's structure or ground state is in some doubt; see the notes after the results.", "structure": {"cell": {"a": 7.632, "b": 9.481, "c": 9.676, "alpha": 107.84, "beta": 97.28, "gamma": 105.02}, "sites": [["Y", "2i", 0.0283, 0.7259, 0.9195], ["Y", "2i", 0.1154, 0.0409, 0.7504], ["Y", "2i", 0.3637, 0.1328, 0.1723], ["Os", "1a", 0, 0, 0], ["I", "2i", 0.0882, 0.3719, 0.8185], ["I", "2i", 0.2034, 0.7301, 0.6438], ["I", "2i", 0.2723, 0.0919, 0.4676], ["I", "2i", 0.3593, 0.4622, 0.2773], ["I", "2i", 0.4479, 0.8105, 0.0917]], "relaxed_in": "r²SCAN+rVV10", "starting_structure": "a calculated one from the Materials Project", "slab": {"atoms": 51, "thickness_A": 26.9, "surface_cell": {"a": 7.63, "b": 9.48, "gamma": 105.0}}}, "values": {"surface_energy_J_per_m2": 0.19, "ionisation_energy_eV": 4.21, "electron_affinity_eV": 3.93, "ionisation_energy_hse06_eV": 4.42, "electron_affinity_hse06_eV": 3.74, "gap_at_face_eV": 0.28, "tensile_surface_stress_averaged_over_directions_N_per_m": 0.0, "outer_atoms_move_out_from_slab_middle_A": {"I": -0.03}}, "ground_state": {"method": "r²SCAN+rVV10", "program": "dft", "energy_above_hull_meV_per_atom": 0, "magnetic_order": "none"}, "notes_on_the_results": {"notes": ["The band edges in HSE06 rest on its gap for the crystal, of 0.69 eV. In our tests on eight semiconductors of Ru or Ir, HSE06's gaps were 0.3 eV wider than measured on average, and r²SCAN's were the nearer in six.", "The remaining notes are on the crystal's structure and ground state.", "In r²SCAN+rVV10, a gap as narrow as this crystal's is often half the real one, or less."]}, "run_times": {"this_property": ["The learned potential PET-OMat, first guess at the structure, which DFT may not use (17 atoms): 9 s on 4 vCPUs (Intel Xeon).", "The learned potential PET-OMat, screening and relaxations of candidate slabs, 3 runs (at most 128 atoms): from 31 s (1 face) to 6.0 min (20 faces) on 16 vCPUs (AMD EPYC), summing to 7.3 min.", "r²SCAN+rVV10 relaxation in a fixed cell, 6 runs (cell with vacuum): from 39 s (34 atoms, 9 k-points, 6 steps) to 7.9 min (102 atoms, 4 k-points, 8 steps) on 16 vCPUs, summing to 14 min.", "r²SCAN+rVV10 single point, 12 runs: from 11 s (17 atoms, 48 k-points) to 2.1 min (51 atoms, 12 k-points, cell with vacuum) on 16 vCPUs, summing to 9.6 min.", "r²SCAN+rVV10 single point with band energies, 4 runs: from 14 s (17 atoms, 36 k-points, bands at 1 k-point) to 5.0 min (102 atoms, 6 k-points, bands at 14 k-points, cell with vacuum) on 16 vCPUs, summing to 8.6 min.", "HSE06 single point with band energies (17 atoms, 18 k-points, bands at 6 k-points): 93 s on 32 vCPUs (Intel Xeon).", "HSE06 single point (17 atoms, 18 k-points): 2.3 min on 32 vCPUs (AMD EPYC).", "HSE06 single point with band energies (17 atoms, 18 k-points, bands at 14 k-points): 63 s on 32 vCPUs (AMD EPYC).", "HSE06 single point, 3 runs (cell with vacuum): from 2.1 min (34 atoms, 6 k-points) to 8.9 min (68 atoms, 4 k-points) on 16 vCPUs (AMD EPYC), summing to 13 min.", "Together these used 17 vCPU-hours.", "These runs were for 3 cuts of its faces together."]}}